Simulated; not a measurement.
{"formula": "Cs2PbS2", "space_group": "P2_1/c", "property": "refractive index and optical absorption", "method": {"name": "r²SCAN+rVV10 by independent particles, moved to HSE06's gap, without excitons, local fields, phonons or spin–orbit coupling", "program": "dft", "known_error": "In our tests on 54 crystals with direct gaps over 1.2 eV, it missed the refractive index measured below the gap by 3% on average, while Abbe numbers were about a quarter too high, and absorption near the edge was often only half the measured."}, "notes": ["If p, d or f levels of Pb form a band edge, spin–orbit coupling mixes them, which can brighten a weak or forbidden transition, though not one that parity forbids, and can shrink the spread between polarisations.", "The onsets share the error of HSE06's gap. In our tests on 56 compounds of Tl, Pb or Bi, HSE06 without spin–orbit coupling missed the measured gap by 0.5 eV on average, and was usually too wide.", "The remaining notes are on the crystal's structure and ground state.", "The gap in r²SCAN+rVV10 is typically 20 to 30% too narrow, by our tests.", "With spin–orbit coupling a gap in r²SCAN+rVV10 is usually too narrow, so it needn't be nearer the real one than the gap without."], "caution": "Some of these results are doubtful; see the notes after them.", "values": {"refractive_index_at_long_wavelengths": 2.16, "electronic_permittivity": 4.67, "refractive_index_at_589_nm": 2.31, "refractive_index_at_589_nm_by_polarisation": {"along b": 2.25, "along c": 2.28, "perpendicular to the bc plane": 2.41}, "birefringence_at_long_wavelengths": 0.139, "birefringence_at_589_nm": 0.166, "abbe_number": null, "onset_of_direct_absorption_at_1_per_μm_eV": 2.84, "onset_above_band_gap_eV": 0.41, "onset_of_direct_absorption_at_10_per_μm_eV": 3.29, "direct_absorption_at_589_nm_per_μm": 0, "efficiency_of_an_ideal_solar_cell_0.5_μm_thick_by_direct_absorption_percent": 6.3}, "structure": {"cell": {"a": 10.095, "b": 8.684, "c": 8.986, "beta": 107.46}, "sites": [["Cs", "4e", 0.0566, 0.2137, 0.0326], ["Cs", "4e", 0.3162, 0.6459, 0.9748], ["Pb", "4e", 0.3563, 0.1274, 0.8843], ["S", "4e", 0.1391, 0.5454, 0.2526], ["S", "4e", 0.432, 0.4874, 0.6776]], "relaxed_in": "r²SCAN+rVV10", "starting_structure": "a calculated one from the Alexandria database"}, "ground_state": {"method": "r²SCAN+rVV10", "program": "dft", "energy_above_hull_meV_per_atom": 4, "magnetic_order": "none"}, "notes_on_the_results": {"notes": ["Every transition is moved up by 0.41 eV, which makes the least direct gap 2.43 eV, as in HSE06. That is also its band gap.", "The transition across r²SCAN+rVV10's least direct gap, at Γ, is forbidden or nearly so: its Kane energy 2|p|²/m is under 0.01 eV. The first transition at that point whose mean Kane energy is 1 eV or more lies 0.83 eV higher.", "Direct absorption that is under 1 per μm, but can still matter in a thick piece, begins at the least direct gap of 2.43 eV.", "Some polarisation reaches 1 per μm at 2.77 eV, and at 2.86 eV all of them do, a spread of 0.09 eV. The first polarisation lies nearly perpendicular to the bc plane and the last nearly perpendicular to the ab plane, 70° apart.", "Up to 9 eV, the mean ε₂, smoothed by 0.1 eV, has peaks of 5.1 at 4.5 eV and 7.3 at 5.5 eV.", "The mean index rises by 0.1535 from 656 to 486 nm, for an Abbe number of 8.6, which doesn't count, since the crystal absorbs at or near those wavelengths.", "Sunlight (AM1.5G) offers 7.2 mA/cm² above the band gap of 2.43 eV, of which a film 500 nm thick on a mirror, with no reflection at its front, absorbs 3.3. With only the radiative loss of a perfect absorber with that gap, a film's efficiency would be 6.3%.", "Spin–orbit coupling, which is left out, narrows the least direct gap by 0.19 eV, and may move the onsets by as much.", "The remaining notes are on the crystal's structure and ground state.", "The crystal's relaxation moved far from the starting structure."]}, "run_times": {"this_property": ["HSE06 single point with band energies (20 atoms, 18 k-points, bands at 6 k-points): 28 s on 32 vCPUs (Intel Xeon).", "r²SCAN+rVV10 single point with independent-particle optics (20 atoms, 24 k-points, 214 bands, k·p interpolation between the k-points): 30 s on 16 vCPUs (AMD EPYC).", "r²SCAN+rVV10 single point with independent-particle optics (20 atoms, 24 k-points, 1 k-point for the optics, 42 empty bands): 18 s on 16 vCPUs (AMD EPYC).", "Together these used 28 vCPU-minutes."]}}